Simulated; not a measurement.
{"series": "recombinative desorption, as the strain changes (reaction: Cl* + H* → HCl(g); crystal: Si₀.₅Ge₀.₅; face: (001)-2×1; cover of the other sites: none; at the two atoms of one dimer (Si–Cl and Si–H))", "what_changes": "the strain", "about": "These values are gathered from the members' own records, and the series may have further members that aren't given here. A pair of members is compared in the methods that have both. The methods disagree on it if two put it in opposite orders, each by more than any stated margin, and it's otherwise too close to tell if one is within that margin. Signs are counted likewise. A percentage is null where the mean size is within the margin. Agreement between methods doesn't show that they're right.", "quantities": [{"quantity": "the reaction energy, in eV", "methods_and_checks": ["Plane-wave PAW DFT on slabs in the DFT code, with no zero-point terms. A learned potential proposed the structures, r²SCAN+rVV10 converged them, and any other method is a single point on those. This sort of step missed our check against measurements. Against 6 measured barriers to the desorption of H₂ from Si, Ge and diamond, and of HCl and HBr from Ge, with zero-point terms added and the lowest of our mechanisms for each, r²SCAN+rVV10 was off by 0.33 eV on average (15% of their mean size), and too high in 4. On the same structures the error was 0.34 eV (15%) in HSE06-D3(BJ), 0.43 eV (19%) in rev-vdW-DF2, 0.49 eV (21%) in RPBE. Of 8 differences over 0.3 eV between those cases, r²SCAN+rVV10 had the right sign in 8, and was off by 0.63 eV (39%) on average. Most of the references rest on desorption peaks with an assumed prefactor, and are uncertain by about 15%. The largest misses, on diamond, are each for one mechanism. RPBE has no dispersion term, so can put a state that dispersion binds, as it does a large adsorbed molecule, far too high. The methods' agreement is therefore also counted without it."], "members": [{"member": "that of growth on Si", "r²SCAN+rVV10": 2.83, "HSE06-D3(BJ)": 2.75, "rev-vdW-DF2": 2.52, "RPBE": 2.2}, {"member": "none", "note": "Its own record lists a doubt.", "r²SCAN+rVV10": 2.86, "HSE06-D3(BJ)": 2.77, "rev-vdW-DF2": 2.55, "RPBE": 2.24}], "agreement": {"margin": 0.03, "all methods but RPBE": {"on_each_member's_sign": {"agree": 2, "disagree": 0}, "on_each_pair's_order": {"agree": 0, "disagree": 0, "too_close_to_tell": 1}}, "all methods": {"on_each_member's_sign": {"agree": 2, "disagree": 0}, "on_each_pair's_order": {"agree": 0, "disagree": 0, "too_close_to_tell": 1}}, "HSE06-D3(BJ) against r²SCAN+rVV10": {"on_each_member's_sign": {"agree": 2, "disagree": 0}, "on_each_pair's_order": {"agree": 0, "disagree": 0, "too_close_to_tell": 1}, "mean_difference": -0.085, "mean_absolute_difference_as_percent_of_the_mean_size": 3.0, "mean_absolute_difference_in_changes_between_members_as_percent_of_their_mean_size": null}, "rev-vdW-DF2 against r²SCAN+rVV10": {"on_each_member's_sign": {"agree": 2, "disagree": 0}, "on_each_pair's_order": {"agree": 0, "disagree": 0, "too_close_to_tell": 1}, "mean_difference": -0.31, "mean_absolute_difference_as_percent_of_the_mean_size": 10.9, "mean_absolute_difference_in_changes_between_members_as_percent_of_their_mean_size": null}, "RPBE against r²SCAN+rVV10": {"on_each_member's_sign": {"agree": 2, "disagree": 0}, "on_each_pair's_order": {"agree": 0, "disagree": 0, "too_close_to_tell": 1}, "mean_difference": -0.625, "mean_absolute_difference_as_percent_of_the_mean_size": 22.0, "mean_absolute_difference_in_changes_between_members_as_percent_of_their_mean_size": null}}}]}